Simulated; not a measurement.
{"material": "P6₃mc MoN(11-20) on P-3m1 Sb₂Te(0001)", "family": "joints between two conductors", "design": {"substrate": "Sb2Te", "film": "MoN", "fit": 1}, "method": "One abrupt interface between two stoichiometric slabs in vacuum, at 0 K, with the film strained to the substrate. Indices are on the axes of each space group's standard setting. Each crystal was relaxed beforehand in r²SCAN+rVV10 in VASP. The learned potential PET-MAD ranked its faces and endings, and with D3 chose the arrangement, and but for magnetic metals and some other magnets set the film's thinning and inner displacements and each slab's far face, which DFT holds as they are. r²SCAN+rVV10 in our DFT code (PAW, 480 eV, dipole correction) relaxed up to 6 Å on each side of the interface, and the same atoms of each slab alone, for up to three pairs of endings. The values are those of the pair with the highest work of separation less the cost of its two cuts, which is the potential's less what the bare slabs gain in DFT.", "check_against_measurements": {"summary": "The works were compared with published values for 30 pairs. The 6 pairs of solid elements, whose values rest on estimated surface energies, were 0.27 J/m² off (root mean square), but the 24 of a metal on a carbide, nitride or boride, mostly measured as liquid drops and then raised by 28% (the median by which the solid metals' calculated surface energies exceed their liquids' measured surface tensions), were 1.3 J/m² too high on average, and their differences hardly beat predicting none (1.15 against 1.26 J/m²). The work functions of 41 faces, nearly all of elements, were 0.31 eV off, and 0.11 eV too low on average. Works between other compounds, and the distance, are unchecked. About a fifth of the library was added after this comparison: most of its magnets, ordered alloys and semimetals, every crystal of over 24 atoms, and those with Pr, Nd or a noble gas.", "properties": {"work of separation": {"bar": "missed, with an error in a change of 1.18 J/m², against a bar of 0.45 and 1.44 for predicting no change", "least_change_taken_as_resolved": "1.45 J/m²"}, "contact potential": {"bar": "missed, with an error in a change of 0.41 eV, against a bar of 0.30 and 0.82 for predicting no change", "least_change_taken_as_resolved": "0.45 eV"}}}, "warnings": ["Nothing tests how far the two crystals would react in time, or whether this interface could be grown. Other faces, endings or oxygen contents can give very different values."], "caution": "Some of these results are doubtful; see the notes after them.", "substrate": {"formula": "Sb2Te", "space_group": "P-3m1", "lattice_lengths_A": [4.316, 4.316, 17.768], "face": "(0001)", "cells_in_the_ending": 1, "outer_planes_before_relaxing": "Te, Sb at 1.7 Å", "on_the_relaxed_bare_face": "each element's outermost atom lies at a depth of 0.0 Å for Te and 1.7 Å for Sb", "bare_work_function_eV": 4.4}, "film": {"formula": "MoN", "space_group": "P6_3mc", "lattice_lengths_A": [5.733, 5.733, 5.637], "face": "(11-20)", "cells_in_the_ending": 1, "outer_planes_before_relaxing": "Mo₄N₄, Mo₄N₄ at 1.4 Å, Mo₄N₄ at 2.9 Å", "on_the_relaxed_bare_face": "each element's outermost atom lies at a depth of 0.0 Å for N and 0.1 Å for Mo", "note": "The lattice lengths are the unstrained crystal's, and the bare levels the strained film's.", "bare_work_function_eV": 4.11}, "fit": "2 cells of MoN(11-20) on 7 of Sb₂Te(0001), with [0001] along [5-4-10], in 112.9 Å² and 223 atoms; the film is strained by +1.3% and −0.4% in the plane and −0.2% along its normal", "values": {"work_of_separation_J_per_m2": 1.6, "shortest_distance_across_A": 2.73, "contact_potential_eV": -0.29}, "standard_errors": {"work_of_separation_J_per_m2": 0.15, "contact_potential_eV": 0.09, "shortest_distance_across_A": 0.26}, "definitions": {"work_of_separation_J_per_m2": "The energy to part the interface into two relaxed slabs, with the film still strained.", "shortest_distance_across_A": "The shortest distance between an atom of the substrate and one of the film.", "contact_potential_eV": "The film's work function less the substrate's, on the bare faces that join.", "standard_errors": "Rough allowances for tied endings, a field in a slab, charge in r²SCAN's bands or a semimetal's gap on the k-mesh. They aren't statistical, and leave out the method's own error."}, "search": ["the learned potential PET-MAD, with D3's dispersion, relaxed 120 placings of 6 pairs of endings, and has a work of separation of 1.39 J/m² for this one", "Sb₂Te ends, before relaxing and in one cell of its face, in Te, Sb at 1.7 Å", "MoN ends, before relaxing and in one cell of its face, in Mo₄N₄, Mo₄N₄ at 1.4 Å, Mo₄N₄ at 2.9 Å"], "other_endings": ["in the same DFT with Sb₂Te ending in Sb, Sb at 1.5 Å, which ranks 0.21 J/m² behind: contact potential −0.24 eV and work of separation 1.39 J/m², with a bare work function of 4.34 eV for Sb₂Te and N–Sb nearest across (its joined cell's furthest atom, of Sb, moved 1.61 Å; less sure, for a rearranged joined cell)", "in the same DFT with Sb₂Te ending in Sb, Sb at 1.5 Å and MoN ending in Mo₄N₄, Mo₄N₄ at 1.5 Å, Mo₄N₄ at 3.0 Å, which ranks 0.31 J/m² behind: contact potential −0.24 eV and work of separation 1.29 J/m², with a bare work function of 4.34 eV for Sb₂Te, a bare work function of 4.10 eV for MoN and Mo–Sb nearest across (its joined cell's furthest atom, of Sb, moved 0.46 Å)", "another pair of endings ties with the first, in this ranking or in the potential's alone, so its values could have come first"], "bonding": "shortest distance across 2.73 Å (Mo–Te, the film's atom first); contacts within 1.17 times their covalent radii and 0.7 Å of both atoms' shortest: Mo–Te 12.4 per nm² at 2.73–3.01 Å, Mo–Sb 1.8 per nm² at 2.89–2.91 Å", "structure": {"cell_A": [[-2.158, 11.213, 0.0], [-8.631, -7.475, 0.0], [0.0, 0.0, 44.8]], "symbols": "Sb Sb Sb Sb Te Sb Te Sb Te Sb Sb Sb Sb Te Sb Te Sb Te Sb Sb Sb Sb Te Sb Te Sb Te Sb Sb Sb Sb Te Sb Te Sb Te Sb Sb Sb Sb Te Sb Te Sb Te Sb Sb Sb Sb Te Sb Te Sb Te Sb Sb Sb Sb Te Sb Te Sb Te Mo Mo N N N N Mo Mo Mo Mo Mo Mo N N N N Mo Mo N N N N Mo Mo Mo Mo Mo Mo N N N N Mo Mo N N N N Mo Mo Mo Mo Mo Mo N N N N Mo Mo N N N N Mo Mo Mo Mo Mo Mo N N N N Mo Mo N N N N Mo Mo Mo Mo Mo Mo N N N N Mo Mo N N N N Mo Mo Mo Mo Mo Mo N N N N Mo Mo N N N N Mo Mo Mo Mo Mo Mo N N N N Mo Mo N N N N Mo Mo Mo Mo Mo Mo N N N N Mo Mo N N N N Mo Mo Mo Mo Mo Mo N N N N Mo Mo N N N N Mo Mo Mo Mo Mo Mo N N N N", "substrate_atoms": 63, "positions_from_the_learned_potential_A": [[-6.47, -3.73, 7.27], [-6.47, -1.24, 8.78], [-4.32, -2.49, 11.09], [-6.47, -3.74, 12.6], [-6.47, -1.25, 15.15], [-4.32, -2.49, 16.84], [-6.42, -3.63, 18.7], [-6.45, -1.18, 20.59], [-4.36, -2.49, 22.18], [-8.63, 0.0, 7.27], [-8.63, 2.5, 8.78], [-6.48, 1.24, 11.09], [-8.63, 0.0, 12.6], [-8.63, 2.49, 15.15], [-6.47, 1.25, 16.84], [-8.77, -0.08, 18.8], [-8.86, 2.3, 20.92], [-6.24, 1.39, 22.58], [-4.31, 0.0, 7.27], [-4.31, 2.5, 8.78], [-2.16, 1.24, 11.09], [-4.32, 0.0, 12.6], [-4.32, 2.49, 15.15], [-2.16, 1.25, 16.84], [-4.29, 0.04, 18.82], [-4.34, 2.49, 20.72], [-1.79, 2.27, 22.78], [-6.47, 3.74, 7.27], [-6.47, 6.24, 8.78], [-4.32, 4.98, 11.09], [-6.47, 3.74, 12.6], [-6.47, 6.23, 15.15], [-4.32, 4.98, 16.84], [-6.47, 3.61, 18.9], [-6.56, 6.09, 20.7], [-4.63, 4.95, 22.59], [-10.78, 3.74, 7.27], [-8.63, -4.98, 8.78], [-8.64, 4.98, 11.09], [0.0, 0.0, 12.6], [-8.63, -4.98, 15.15], [-8.63, 4.98, 16.84], [-10.76, 3.71, 18.86], [-8.52, -5.04, 20.72], [-9.04, 4.65, 22.55], [-2.15, 3.74, 7.27], [-2.15, 6.24, 8.78], [-8.64, -2.49, 11.09], [-2.16, 3.74, 12.6], [-2.16, 6.23, 15.15], [-8.63, -2.49, 16.84], [-2.11, 3.71, 18.74], [-2.15, 6.04, 20.68], [-8.56, -1.91, 22.59], [-4.31, 7.48, 7.27], [-2.15, -1.24, 8.78], [-2.16, 8.72, 11.09], [-4.32, 7.48, 12.6], [-2.16, -1.25, 15.15], [-2.16, 8.72, 16.84], [-4.41, 7.48, 18.92], [-2.19, -1.08, 20.76], [-2.41, 8.47, 22.5], [-3.0, 3.64, 37.32], [-8.43, 5.48, 37.34], [-6.08, 1.59, 37.53], [-4.72, 4.73, 37.53], [-1.23, 2.5, 37.53], [-9.6, 3.83, 37.52], [-7.78, 2.7, 37.32], [-3.51, 6.45, 37.3], [-9.2, -3.35, 36.44], [-8.64, -6.17, 36.06], [-5.95, 5.98, 36.43], [-5.44, 3.16, 36.08], [-7.29, 4.32, 36.12], [-3.56, 2.08, 36.12], [-2.41, 5.18, 36.11], [-8.42, 1.17, 36.13], [-7.75, 2.71, 34.71], [-3.51, 6.46, 34.71], [-1.1, 2.6, 34.72], [-9.73, 3.67, 34.72], [-5.92, 1.51, 34.74], [-4.91, 4.79, 34.71], [-3.02, 3.65, 34.61], [-8.46, 5.48, 34.63], [-5.42, 3.15, 33.43], [-4.91, 0.34, 33.16], [-8.59, -6.15, 33.39], [-9.31, -3.39, 33.21], [-2.5, 5.29, 33.25], [-8.41, 1.25, 33.28], [-7.32, 4.2, 33.26], [-3.53, 2.04, 33.27], [-2.9, 3.65, 31.91], [-8.42, 5.53, 31.98], [-6.0, 1.65, 31.85], [-4.88, 4.59, 31.84], [-1.1, 2.42, 31.85], [-9.77, 3.83, 31.83], [-7.88, 2.72, 31.69], [-3.66, 6.41, 31.76], [-9.22, -3.43, 30.56], [-8.68, -6.23, 30.27], [-5.86, 6.0, 30.48], [-5.56, 3.16, 30.34], [-7.36, 4.39, 30.4], [-3.58, 2.21, 30.41], [-2.47, 5.13, 30.4], [-8.4, 1.08, 30.42], [-7.77, 2.7, 29.03], [-3.56, 6.44, 29.09], [-1.15, 2.58, 29.0], [-9.76, 3.67, 28.97], [-5.97, 1.49, 28.99], [-4.92, 4.75, 28.98], [-3.03, 3.64, 28.83], [-8.53, 5.47, 28.89], [-5.47, 3.14, 27.65], [-4.9, 0.34, 27.5], [-8.62, -6.16, 27.61], [-9.37, -3.4, 27.51], [-2.53, 5.29, 27.56], [-8.46, 1.25, 27.56], [-7.35, 4.23, 27.57], [-3.57, 2.02, 27.57], [-3.0, 3.64, 26.15], [-8.46, 5.48, 26.2], [-6.04, 1.6, 26.14], [-4.91, 4.64, 26.11], [-1.18, 2.45, 26.13], [-9.76, 3.79, 26.14], [-7.88, 2.67, 25.92], [-3.66, 6.41, 25.95], [-10.39, 2.26, 24.92], [-9.71, -0.5, 24.79], [-5.96, 6.01, 24.9], [-5.58, 3.16, 24.78], [-7.3, 4.3, 24.82], [-3.7, 2.08, 24.83], [-2.46, 5.26, 24.82], [-8.52, 1.15, 24.79], [-4.08, 9.25, 37.32], [-7.35, -0.12, 37.34], [-5.0, -4.02, 37.53], [-3.64, -0.88, 37.53], [-2.31, 8.11, 37.53], [-8.52, -1.77, 37.52], [-6.7, -2.91, 37.32], [-2.43, 0.85, 37.3], [-10.28, 2.25, 36.44], [-9.72, -0.56, 36.06], [-4.87, 0.37, 36.43], [-4.36, -2.44, 36.08], [-6.21, -1.28, 36.12], [-4.64, 7.68, 36.12], [-1.33, -0.43, 36.11], [-7.34, -4.44, 36.13], [-6.67, -2.9, 34.71], [-2.43, 0.86, 34.71], [-2.18, 8.2, 34.72], [-8.65, -1.94, 34.72], [-4.84, -4.1, 34.74], [-3.83, -0.81, 34.71], [-4.1, 9.26, 34.61], [-7.38, -0.13, 34.63], [-4.34, -2.46, 33.43], [-5.99, 5.95, 33.16], [-9.66, -0.55, 33.39], [-10.39, 2.22, 33.21], [-1.42, -0.32, 33.25], [-7.33, -4.36, 33.28], [-6.24, -1.4, 33.26], [-4.61, 7.65, 33.27], [-3.98, 9.26, 31.91], [-7.34, -0.08, 31.98], [-4.92, -3.95, 31.85], [-3.8, -1.02, 31.84], [-2.18, 8.02, 31.85], [-8.69, -1.78, 31.83], [-6.8, -2.88, 31.69], [-2.59, 0.8, 31.76], [-10.3, 2.18, 30.56], [-9.76, -0.63, 30.27], [-4.78, 0.4, 30.48], [-4.48, -2.45, 30.34], [-6.28, -1.21, 30.4], [-4.65, 7.82, 30.41], [-1.4, -0.48, 30.4], [-7.32, -4.53, 30.42], [-6.7, -2.9, 29.04], [-2.49, 0.84, 29.09], [-2.23, 8.18, 28.99], [-8.68, -1.94, 28.96], [-4.89, -4.12, 29.0], [-3.84, -0.86, 28.99], [-4.1, 9.24, 28.84], [-7.46, -0.14, 28.88], [-4.4, -2.47, 27.67], [-6.0, 5.95, 27.49], [-9.7, -0.56, 27.6], [-10.43, 2.21, 27.53], [-1.44, -0.32, 27.57], [-7.38, -4.35, 27.56], [-6.28, -1.37, 27.57], [-4.64, 7.62, 27.57], [-4.06, 9.24, 26.15], [-7.39, -0.14, 26.16], [-4.96, -4.0, 26.15], [-3.83, -0.97, 26.13], [-2.24, 8.07, 26.12], [-8.71, -1.84, 26.1], [-6.81, -2.94, 25.89], [-2.6, 0.79, 25.97], [-9.37, -3.38, 24.83], [-8.67, -6.14, 24.78], [-4.91, 0.38, 24.9], [-4.49, -2.44, 24.85], [-6.24, -1.32, 24.8], [-4.75, 7.7, 24.82], [-1.36, -0.38, 24.83], [-7.46, -4.46, 24.81]], "relaxed_positions_A": [[-6.47, -3.73, 7.27], [-6.47, -1.24, 8.78], [-4.32, -2.49, 11.09], [-6.47, -3.74, 12.6], [-6.47, -1.25, 15.15], [-4.32, -2.49, 16.84], [-6.48, -3.62, 18.73], [-5.68, -0.35, 20.9], [-5.45, -3.23, 22.77], [-8.63, 0.0, 7.27], [-8.63, 2.5, 8.78], [-6.48, 1.24, 11.09], [-8.63, 0.0, 12.6], [-8.63, 2.49, 15.15], [-6.47, 1.25, 16.84], [-8.74, 0.0, 18.87], [-9.24, 2.47, 20.86], [-6.65, 2.39, 22.92], [-4.31, 0.0, 7.27], [-4.31, 2.5, 8.78], [-2.16, 1.24, 11.09], [-4.32, 0.0, 12.6], [-4.32, 2.49, 15.15], [-2.16, 1.25, 16.84], [-4.21, -0.08, 18.5], [-4.7, 2.33, 20.94], [-1.69, 3.31, 22.79], [-6.47, 3.74, 7.27], [-6.47, 6.24, 8.78], [-4.32, 4.98, 11.09], [-6.47, 3.74, 12.6], [-6.47, 6.23, 15.15], [-4.32, 4.98, 16.84], [-6.51, 3.68, 18.83], [-6.41, 6.31, 20.66], [-4.59, 5.6, 22.77], [-10.78, 3.74, 7.27], [-8.63, -4.98, 8.78], [-8.64, 4.98, 11.09], [0.0, 0.0, 12.6], [-8.63, -4.98, 15.15], [-8.63, 4.98, 16.84], [-10.94, 3.71, 18.88], [-8.61, -4.91, 20.55], [-9.32, 4.82, 22.71], [-2.15, 3.74, 7.27], [-2.15, 6.24, 8.78], [-8.64, -2.49, 11.09], [-2.16, 3.74, 12.6], [-2.16, 6.23, 15.15], [-8.63, -2.49, 16.84], [-2.14, 3.72, 18.74], [-1.92, 6.26, 20.8], [-8.4, -0.95, 22.77], [-4.31, 7.48, 7.27], [-2.15, -1.24, 8.78], [-2.16, 8.72, 11.09], [-4.32, 7.48, 12.6], [-2.16, -1.25, 15.15], [-2.16, 8.72, 16.84], [-4.38, 7.49, 18.93], [-3.45, 0.02, 22.69], [-2.68, 8.9, 22.62], [-3.09, 4.49, 37.37], [-8.52, 6.33, 37.39], [-6.18, 2.43, 37.58], [-4.82, 5.57, 37.57], [-1.32, 3.35, 37.58], [-9.7, 4.68, 37.57], [-7.87, 3.55, 37.36], [-3.6, 7.3, 37.35], [-9.29, -2.51, 36.49], [-8.74, -5.32, 36.11], [-6.04, 6.83, 36.47], [-5.54, 4.01, 36.13], [-7.38, 5.17, 36.17], [-3.66, 2.92, 36.17], [-2.5, 6.02, 36.16], [-8.52, 2.02, 36.18], [-7.84, 3.56, 34.76], [-3.6, 7.31, 34.76], [-1.2, 3.44, 34.77], [-9.82, 4.52, 34.77], [-6.02, 2.35, 34.78], [-5.0, 5.64, 34.76], [-3.11, 4.5, 34.66], [-8.55, 6.33, 34.68], [-5.51, 4.0, 33.48], [-5.0, 1.19, 33.21], [-8.68, -5.31, 33.44], [-9.41, -2.54, 33.25], [-2.59, 6.13, 33.3], [-8.51, 2.09, 33.33], [-7.41, 5.05, 33.3], [-3.63, 2.89, 33.32], [-2.99, 4.5, 31.96], [-8.51, 6.37, 32.02], [-6.09, 2.5, 31.89], [-4.97, 5.44, 31.88], [-1.2, 3.26, 31.9], [-9.87, 4.68, 31.87], [-7.97, 3.57, 31.73], [-3.76, 7.26, 31.81], [-9.31, -2.58, 30.61], [-8.78, -5.39, 30.31], [-5.95, 6.85, 30.53], [-5.66, 4.0, 30.39], [-7.45, 5.24, 30.45], [-3.67, 3.06, 30.46], [-2.57, 5.97, 30.45], [-8.49, 1.92, 30.46], [-7.85, 3.57, 29.05], [-3.66, 7.27, 29.16], [-1.22, 3.41, 29.04], [-9.84, 4.5, 29.02], [-6.04, 2.34, 29.03], [-5.0, 5.58, 29.04], [-3.09, 4.46, 28.87], [-8.65, 6.32, 28.96], [-5.56, 4.03, 27.66], [-4.96, 1.23, 27.49], [-8.69, -5.32, 27.61], [-9.45, -2.54, 27.53], [-2.6, 6.15, 27.61], [-8.55, 2.09, 27.61], [-7.42, 5.1, 27.62], [-3.64, 2.87, 27.61], [-3.05, 4.53, 26.18], [-8.55, 6.32, 26.26], [-6.11, 2.41, 26.2], [-4.95, 5.53, 26.17], [-1.25, 3.31, 26.18], [-9.83, 4.61, 26.18], [-7.93, 3.52, 26.07], [-3.76, 7.3, 26.04], [-10.46, 3.09, 24.89], [-9.81, 0.32, 24.76], [-6.02, 6.84, 24.84], [-5.66, 4.01, 24.88], [-7.35, 5.18, 24.94], [-3.77, 2.96, 24.91], [-2.49, 6.13, 24.92], [-8.61, 1.99, 24.92], [-4.17, 10.1, 37.37], [-7.44, 0.72, 37.39], [-5.1, -3.17, 37.58], [-3.74, -0.03, 37.57], [-2.4, 8.95, 37.58], [-8.62, -0.93, 37.57], [-6.79, -2.06, 37.36], [-2.52, 1.69, 37.35], [-10.37, 3.1, 36.49], [-9.82, 0.29, 36.11], [-4.96, 1.22, 36.47], [-4.46, -1.6, 36.13], [-6.3, -0.44, 36.17], [-4.74, 8.53, 36.17], [-1.43, 0.42, 36.16], [-7.44, -3.59, 36.18], [-6.76, -2.05, 34.76], [-2.52, 1.7, 34.76], [-2.28, 9.05, 34.77], [-8.74, -1.09, 34.77], [-4.94, -3.25, 34.78], [-3.93, 0.03, 34.76], [-4.19, 10.11, 34.66], [-7.47, 0.72, 34.68], [-4.44, -1.61, 33.48], [-6.08, 6.79, 33.21], [-9.76, 0.3, 33.44], [-10.48, 3.07, 33.25], [-1.51, 0.53, 33.3], [-7.43, -3.51, 33.33], [-6.33, -0.56, 33.3], [-4.71, 8.49, 33.32], [-4.07, 10.1, 31.96], [-7.44, 0.77, 32.02], [-5.01, -3.11, 31.89], [-3.9, -0.17, 31.88], [-2.28, 8.87, 31.9], [-8.79, -0.93, 31.87], [-6.89, -2.04, 31.73], [-2.68, 1.65, 31.81], [-10.39, 3.03, 30.61], [-9.86, 0.22, 30.31], [-4.88, 1.24, 30.53], [-4.58, -1.6, 30.39], [-6.38, -0.37, 30.45], [-4.75, 8.67, 30.46], [-1.49, 0.37, 30.45], [-7.41, -3.68, 30.46], [-6.76, -2.03, 29.05], [-2.58, 1.66, 29.15], [-2.3, 9.03, 29.04], [-8.75, -1.11, 29.02], [-4.96, -3.28, 29.02], [-3.93, -0.03, 29.04], [-4.17, 10.07, 28.86], [-7.56, 0.71, 28.96], [-4.49, -1.58, 27.66], [-6.04, 6.84, 27.48], [-9.77, 0.29, 27.62], [-10.52, 3.06, 27.53], [-1.52, 0.54, 27.6], [-7.46, -3.52, 27.61], [-6.34, -0.51, 27.62], [-4.72, 8.48, 27.61], [-4.12, 10.13, 26.17], [-7.47, 0.7, 26.25], [-5.02, -3.19, 26.19], [-3.88, -0.1, 26.17], [-2.32, 8.93, 26.18], [-8.75, -0.99, 26.2], [-6.86, -2.1, 26.04], [-2.69, 1.68, 26.04], [-9.36, -2.52, 24.89], [-8.75, -5.29, 24.79], [-4.96, 1.21, 24.85], [-4.57, -1.6, 24.83], [-6.28, -0.46, 24.92], [-4.85, 8.58, 24.91], [-1.41, 0.5, 24.89], [-7.53, -3.64, 24.92]], "largest_force_eV_per_A": 0.076}, "notes_on_the_results": {"warnings": ["Sb₂Te has few states at its Fermi level, which its faces, strain or doping can therefore move, and it's calculated without spin–orbit coupling. On this k-mesh its slab shows a gap of 0.16 eV, within which that level is unsure, and the standard errors allow half of it.", "The joined cell has rearranged, moving an atom of Sb in Sb₂Te by 2.7 Å, and another search could end elsewhere.", "The crystals have begun to react or mix, and the values include that. These atoms have lost at least half of their shortest bonds to their own crystal, and are bonded to the other: 1 Sb of Sb₂Te (from Te to Mo)."]}, "run_times": ["structure search with the learned potential PET-MAD and D3 (223 atoms): 978 s on 16 vCPUs (AMD EPYC).", "r²SCAN+rVV10 relaxation of a slab in our DFT code, 9 runs (63 to 223 atoms): 36 to 3,137 s each on 16 vCPUs (AMD EPYC).", "r²SCAN+rVV10 single point of a slab in our DFT code, 3 runs (223 atoms): 364 to 479 s each on 60 vCPUs (Intel Xeon).", "r²SCAN+rVV10 single point of a slab in our DFT code, 4 runs (63 to 160 atoms): 42 to 233 s each on 16 vCPUs (AMD EPYC, Intel Xeon)."]}